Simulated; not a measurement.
{"formula": "CuScTeO6", "space_group": "P4_2nm", "property": "Bader charges", "method": {"name": "r²SCAN, with Bader's analysis of the density", "program": "our DFT code", "known_error": "In our tests on over 100 crystals, our DFT code's and VASP's mean charges of an element differed by 0.01 e in the median, and by about 0.3 e at most, in perchlorates, where our DFT code's match a calculation with all the electrons."}, "notes": ["A Bader charge is not an oxidation state: in a salt it's usually smaller, and in an alloy it also counts how the atoms share the space.", "Our own script averages the atoms' charges, and gives any maximum of the density on a bond between two like atoms of a non-metal or metalloid to those atoms.", "The values leave out spin–orbit coupling.", "The remaining notes are on the crystal's structure and ground state.", "r²SCAN can choose the wrong magnetic order, or give one to a crystal that really has none."], "caution": "The crystal's structure or ground state is in some doubt; see the notes after the results.", "values": {"mean_charges_e": {"Cu": 1.53, "Sc": 2.15, "Te": 3.45, "O": -1.19}, "mean_basin_volumes_Å3": {"Cu": 7.9, "Sc": 8.2, "Te": 8.5, "O": 12.5}}, "structure": {"cell": {"a": 4.656, "c": 9.206}, "sites": [["Cu", "2a", 0, 0, 0], ["Sc", "2a", 0, 0, 0.3285], ["Te", "2a", 0, 0, 0.665], ["O", "4c", 0.1846, 0.1846, 0.8277], ["O", "4c", 0.196, 0.196, 0.5097], ["O", "4c", 0.2061, 0.2061, 0.1616]], "relaxed_in": "r²SCAN", "starting_structure": "a calculated one from the Alexandria database"}, "ground_state": {"method": "r²SCAN", "program": "our DFT code", "energy_above_hull_meV_per_atom": 54, "magnetic_order": "antiferromagnetic"}, "notes_on_the_results": {"notes": ["The remaining notes are on the crystal's structure and ground state.", "Without a U, the gap in r²SCAN of a compound with moments on an open d shell can be several times too narrow."]}, "run_times": {"this_property": ["Our DFT code, r²SCAN single point with Bader charges (36 atoms, 90 k-points, spin-polarised): 62 s on 16 vCPUs (Intel Xeon)."]}}